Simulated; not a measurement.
{"formula": "Y2Ti2O7", "space_group": "Fd-3m", "property": "the elastic constants, and the bulk, shear and Young's moduli, in a hybrid", "method": {"name": "small strains in a hybrid, starting from the crystal as relaxed in PBE0", "program": "dft", "run_in": "PBE0", "as_run": ["The DFT code strained the relaxed crystal in PBE0. Its stresses are corrected for a coarse k-mesh by runs of r²SCAN."], "in_general": "The crystal is strained slightly along each independent direction, in the hybrid that relaxed it and its own magnetic order. Each cell's atoms are relaxed on a coarse k-mesh, and r²SCAN's change of stress on a fine one corrects for that, except in a magnetic or correlated insulator, or where a strain nearly closes r²SCAN's gap. The moduli are Hill's means at 0 K. The DFT code relaxes the crystal and each strained cell's atoms, and gives the stresses. Our own scripts combine them and fit the constants."}, "notes": ["The DFT code strained the relaxed crystal in PBE0. Its stresses are corrected for a coarse k-mesh by runs of r²SCAN."], "structure": {"origin_choice": 2, "cell": {"a": 10.065}, "sites": [["Y", "16c", 0, 0, 0], ["Ti", "16d", 0.5, 0.5, 0.5], ["O", "8a", 0.125, 0.125, 0.125], ["O", "48f", 0.4208, 0.125, 0.125]], "relaxed_in": "PBE0", "starting_structure": "a measured one from the Crystallography Open Database"}, "values": {"bulk_modulus_in_GPa": 208, "shear_modulus_in_GPa": 113, "Young's_modulus_in_GPa": 288}, "notes_on_the_results": {"notes": ["Elastic constants in GPa (atoms relaxed under strains of about 1%): C₁₁ = 372, C₁₂ = 126, C₄₄ = 107.", "A polycrystal, by Hill's mean: bulk modulus 208 GPa, shear modulus 113 GPa, Young's modulus 288 GPa, Poisson's ratio 0.27.", "Held at the hybrid's lattice and not its own, and with its atoms relaxed, r²SCAN gives a bulk modulus of 211 GPa and a shear modulus of 113 GPa."]}, "run_times": {"this_calculation": ["r²SCAN relaxation in a fixed cell for the elastic constants (22 atoms, 4×4×4 k-mesh, 3 steps): 18 s on 4 vCPUs (AMD EPYC).", "r²SCAN relaxation in a fixed cell for the elastic constants, 2 runs (22 atoms, 4×4×4 k-mesh, 5 steps): 17 to 19 s each on 16 vCPUs (AMD EPYC).", "PBE0 relaxation in a fixed cell for the elastic constants, 2 runs (22 atoms, 16 k-points): 58 s (4 steps) and 2.8 min (5 steps) on 16 vCPUs (AMD EPYC).", "r²SCAN single point for the elastic constants, 4 runs (22 atoms): from 5 s (16 k-points) to 10 s (4×4×4 k-mesh) on 4 vCPUs (AMD EPYC), summing to 30 s.", "Together these used 73 vCPU-minutes."]}}